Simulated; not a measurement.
{"formula": "FeBO3", "space_group": "R-3c", "property": "magnetocrystalline anisotropy and orbital moments", "method": {"name": "r²SCAN with spin–orbit coupling, in the projected form, by second variation, without the spins' canting", "program": "dft", "known_error": "On insulators with first-row d³ or high-spin d⁵ ions in our tests, it missed the measured anisotropy by up to 0.35 meV per magnetic atom. On eight of those in the DFT code, second variation missed by up to 0.13 meV, which was half of that crystal's measured value, and gave the wrong sign for one with a tiny anisotropy. r²SCAN has no unique form for spins that can tilt. On 60 random magnets with small cells, in the DFT code but with older PAW data and coarser k-meshes, the spin–orbit part in its multicollinear form, which we trust less, differed from the projected form's by a median of 21%, and had the other sign for 6."}, "notes": ["In the calculated order, spins are opposed in all of the Fe–Fe pairs at 3.61 Å and in none at 4.63 Å. The real crystal's pattern can be another.", "Spin–orbit coupling is added to the collinear state by second variation. In r²SCAN the spin moments within atomic spheres are Fe ±3.95 μB. This calculation leaves out the U, so its moments and gap differ from the ground state's. Without spin–orbit coupling, and on a rough k-mesh, the gap is about 2.0 eV.", "The anisotropy is for 0 K, and includes the dipolar energy. We haven't tested the orbital moments against measurements.", "The remaining notes are on the crystal's structure and ground state.", "In our tests on oxides, the gap in r²SCAN with a U missed measured ones by 0.5 eV on average, and was about as often too wide as too narrow.", "r²SCAN+U can choose the wrong magnetic order, or give one to a crystal that really has none."], "caution": "Some of these results are doubtful; see the notes after them.", "structure": {"cell": {"a": 4.633, "c": 14.535}, "sites": [["Fe", "6b", 0, 0, 0], ["B", "6a", 0, 0, 0.25], ["O", "18e", 0.2972, 0, 0.25]], "relaxed_in": "r²SCAN+U (U = 2.5 eV on Fe)", "starting_structure": "a measured one from the Crystallography Open Database"}, "values": {"anisotropy_constant_MJ_per_m3": -0.12, "anisotropy_energy_meV_per_magnetic_atom": -0.033, "easy_plane_at_right_angles_to": "c", "direction_is_clear_of_the_known_error": false, "orbital_moments_μB": {"spins along c": {"Fe": 0.016}, "spins along a": {"Fe": 0.016}}}, "measured": ["The measured direction of the moments is in the basal plane, at room temperature, by neutron diffraction (Glazkov et al., Journal of Experimental and Theoretical Physics Letters, 2000).", "A measured direction is that of the real order, which may not be the calculated one, and can change with temperature."], "ground_state": {"method": "r²SCAN+U", "program": "dft", "energy_above_hull_meV_per_atom": 0, "magnetic_order": "antiferromagnetic"}, "notes_on_the_results": {"notes": ["The spins come out lying in the plane at right angles to c. Along c they cost 0.0326 meV per magnetic atom more, so K = −0.116 MJ/m³. K is less than semilocal functionals usually miss by in an insulator, so which direction is easier isn't settled.", "In meV per magnetic atom, the energy along a less that along c is made of +0.0018 from spin–orbit coupling in second variation and −0.0345 from the dipolar fields between the atoms (without a sample's shape). Half the change in each element's spin–orbit energy is Fe +0.0145, B −0.0001, O −0.0113. That splits what two elements cause together equally between them, and would add up to the first part if second order were exact.", "Orbital moments are means over a site's atoms, projected on orthogonalised (Löwdin) atomic orbitals, in second variation, and positive where parallel to the atom's spin.", "The elements' parts nearly cancel, so second variation may be far off a self-consistent result.", "The dipolar part is summed over the spin density of the run without spin–orbit coupling. It leaves out each atom's field on itself, taking an atom to be all the points that lie nearest to it. With touching spheres as the atoms, it would be −0.0369 meV per magnetic atom, in place of −0.0345.", "In its projected form, r²SCAN sees the spin density only along the direction that is being tested, so a tilt of the spins away from that direction has no exchange field. Symmetry lets the spins cant when they lie along some of these directions. The projected form leaves out the energy of that canting, which can exceed the whole anisotropy, and reverse its sign. Second variation in the multicollinear form, which includes canting but can also give an ion a false anisotropy, above all one of spin ½, would make the whole energy along a less that along c −0.063 meV per magnetic atom, in place of −0.033.", "By the DFT code's own check, second variation's spin–orbit part may be off even in sign, through terms of higher order in the coupling or too coarse a k-mesh.", "The finest k-mesh has 800 points, with a smearing of 0.05 eV. The directions are compared by their free energies at that smearing. The PAW data and the cutoff, of 594 eV, are the defaults of the DFT code."]}, "run_times": {"this_property": ["r²SCAN single point (10 atoms, 100 k-points, spin-polarised): 6 s on 4 vCPUs (Intel Xeon).", "NumPy and SciPy, dipolar sum over the spin density: 4 s on 4 vCPUs (Intel Xeon).", "r²SCAN single point with force-theorem magnetic anisotropy, continued from the converged state, 2 runs (10 atoms, 100 k-points, 800-point k-mesh for the non-self-consistent bands, spin-polarised): 47 to 64 s each on 4 vCPUs (Intel Xeon).", "Together these used 8.1 vCPU-minutes."]}}